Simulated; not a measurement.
{"formula": "C2H4K2N8O2", "space_group": "P2_1/c", "property": "effective masses", "method": {"name": "r²SCAN+rVV10 without spin–orbit coupling or phonons, as the bare bands' conductivity masses, averaged over each edge's carriers at 300 K", "program": "The DFT code and BoltzTraP2 26.3.1"}, "notes": ["A carrier's mass is the harmonic mean over directions.", "The distance to the next band is the least at one k-point, among the states within 0.1 eV of the edge.", "A density-of-states mass gives the effective density of states at 300 K, and can lie under the conductivity mass where a band isn't parabolic.", "Values are capped at 50 mₑ. A heavier mass is only rough, and the interpolation's noise can make it far too light.", "Coordinates of k are in the reciprocal axes of the conventional cell.", "The remaining notes are on the crystal's structure and ground state.", "The gap in r²SCAN+rVV10 is typically 20 to 30% too narrow, by our tests."], "caution": "Some of these results are doubtful; see the notes after them.", "values": {"electron_mass_mₑ": 13, "electron_masses_by_direction_mₑ": {"along a": 7.2, "along b": 19, "normal to the ab plane": 30}, "electron_density_of_states_mass_mₑ": 8.2, "effective_density_of_conduction_states_at_300_K_per_cm3": 5.9e+20, "conduction_bottom_at": "Γ", "distance_to_the_next_conduction_band_eV": 0.0, "hole_mass_mₑ": 7.0, "hole_masses_by_direction_mₑ": {"along a": 2.5, "along b": 42, "normal to the ab plane": "over 50"}, "hole_density_of_states_mass_mₑ": 9.0, "effective_density_of_valence_states_at_300_K_per_cm3": 6.8e+20, "valence_top_at": "zone-boundary point k = (0.5, 0, 0)", "distance_to_the_next_valence_band_eV": 0.0}, "structure": {"cell": {"a": 3.773, "b": 11.276, "c": 9.631, "beta": 92.49}, "sites": [["K", "4e", 0.2409, 0.0961, 0.1674], ["C", "4e", 0.0831, 0.5574, 0.9948], ["O", "4e", 0.2755, 0.0802, 0.8749], ["N", "4e", 0.1129, 0.6171, 0.8758], ["N", "4e", 0.2267, 0.6176, 0.1031], ["N", "4e", 0.2798, 0.7175, 0.9124], ["N", "4e", 0.3458, 0.7174, 0.0474], ["H", "4e", 0.1391, 0.0989, 0.7881], ["H", "4e", 0.4229, 0.1515, 0.8904]], "relaxed_in": "r²SCAN+rVV10", "starting_structure": "a calculated one from the Materials Cloud three-dimensional crystals database, as copied in the data set Massive Atomic Diversity"}, "ground_state": {"method": "r²SCAN+rVV10", "program": "dft", "energy_above_hull_meV_per_atom": 174, "magnetic_order": "none"}, "notes_on_the_results": {"notes": ["Holes, whose edge lies at the zone-boundary point k = (0.5, 0, 0): 2.48 mₑ along a, 42.3 along b and 200 normal to the ab plane, with a harmonic mean of 6.96. Their density-of-states mass, with all bands and valleys, is 9.05 mₑ. At the edge's own wavevector, the next band lies 0.03 eV lower. Among the states within 0.1 eV of the edge, that vertical distance falls to zero."], "on_the_method": {"known_error": "We have no test on bands as narrow as its electrons' and holes', whose masses depend strongly on the functional, and whose real carriers often hop as small polarons."}}, "run_times": {"this_property": ["r²SCAN+rVV10 single point with band energies, 4 runs (36 atoms, 24 k-points): from 14 s (bands at 50 k-points) to 59 s (bands at 320 k-points) on 16 vCPUs (AMD EPYC), summing to 2.5 min.", "BoltzTraP2, band interpolation and Boltzmann transport (36 atoms, 6 bands, 218 irreducible k-points): 3 s on 4 vCPUs (Intel Xeon).", "Together these used 40 vCPU-minutes."]}}